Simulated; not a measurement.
{"formula": "Li2CeCoF8", "space_group": "Cmmm", "property": "refractive index and optical absorption", "method": {"name": "r²SCAN+U by independent particles, moved to HSE06's gap, without excitons, local fields, phonons or spin–orbit coupling", "program": "dft", "known_error": "We have no test on magnets, and in our tests on 54 other crystals with direct gaps over 1.2 eV, it missed the refractive index measured below the gap by 3% on average."}, "notes": ["HSE06 can hold up moments and open a false gap in a compound that is really a metal, as many with one d electron or a mixed valence are.", "The onsets share the error of HSE06's gap. In our tests on 44 magnetic insulators of 3d metals, HSE06 missed the measured gap, mostly an edge of absorption, by 0.7 eV on average, and was usually too wide.", "Coordinates of k are in the reciprocal axes of the conventional cell.", "The remaining notes are on the crystal's structure and ground state.", "In our tests on five chlorides and bromides, the gap in r²SCAN with a U was up to 1.5 eV too narrow. We have tested no fluoride, whose gap may be several eV too narrow.", "r²SCAN+U can choose the wrong magnetic order, or give one to a crystal that really has none."], "caution": "Some of these results are doubtful; see the notes after them.", "structure": {"cell": {"a": 6.438, "b": 6.724, "c": 6.855}, "sites": [["Li", "4k", 0, 0, 0.311], ["Ce", "2b", 0.5, 0, 0], ["Co", "2c", 0.5, 0, 0.5], ["F", "4i", 0, 0.1875, 0], ["F", "4j", 0, 0.2086, 0.5], ["F", "8o", 0.2945, 0, 0.259]], "relaxed_in": "r²SCAN+U (U = 1 eV on Ce and 2.3 eV on Co)", "starting_structure": "a calculated one from the Alexandria database"}, "values": {"refractive_index_at_long_wavelengths": 1.6, "electronic_permittivity": 2.56, "refractive_index_at_589_nm": 1.7, "refractive_index_at_589_nm_by_polarisation": {"along a": 1.54, "along b": 1.64, "along c": 1.89}, "birefringence_at_long_wavelengths": 0.162, "birefringence_at_589_nm": 0.356, "abbe_number": null, "onset_of_direct_absorption_at_1_per_μm_eV": 2.3, "onset_above_band_gap_eV": 0.6, "onset_of_direct_absorption_at_10_per_μm_eV": 2.35, "direct_absorption_at_589_nm_per_μm": 0, "efficiency_of_an_ideal_solar_cell_0.5_μm_thick_by_direct_absorption_percent": 11.8}, "ground_state": {"method": "r²SCAN+U", "program": "dft", "energy_above_hull_meV_per_atom": 81, "magnetic_order": "ferromagnetic", "kind_of_order_is_decided_in_this_method": false}, "notes_on_the_results": {"notes": ["Every transition is moved up by 1.14 eV, which makes the least direct gap 1.74 eV, as in HSE06. The band gap in HSE06 is 1.70 eV, and without phonons nothing is absorbed between the two.", "The transition across r²SCAN+U's least direct gap, at the zone-boundary point k = (0, 0, 0.5), is forbidden or nearly so: its Kane energy 2|p|²/m is under 0.01 eV. No transition at that point up to 3.0 eV higher has a mean Kane energy of 1 eV.", "Direct absorption that is under 1 per μm, but can still matter in a thick piece, begins at the least direct gap of 1.74 eV.", "Some polarisation reaches 1 per μm at 1.76 eV, but from 1.80 to 2.28 eV none does, and only at 3.60 eV do they all. By axis, it is first reached at 3.58 eV along a, 3.60 eV along b and 1.76 eV along c. In between, the strongest absorption falls back to 0.00 per μm, at 2.07 eV.", "Up to 9 eV, the mean ε₂, smoothed by 0.1 eV, has peaks of 0.82 at 2.6 eV, 1.2 at 5.7 eV and 1.3 at 7.4 eV.", "The mean index rises by 0.3221 from 656 to 486 nm, for an Abbe number of 2.2, which doesn't count, since the crystal absorbs at or near those wavelengths.", "Sunlight (AM1.5G) offers 22.4 mA/cm² above the band gap of 1.70 eV, of which a film 500 nm thick on a mirror, with no reflection at its front, absorbs 9.3. With only the radiative loss of a perfect absorber with that gap, a film's efficiency would be 11.8%. That is as uncertain as the absorption near the edge.", "The shift exceeds the gap that it corrects, so the strength of the absorption near the edge is uncertain. Where that absorption is strong, the index is uncertain too, even at long wavelengths. In a magnet one shift for all transitions is crude, and those within an ion's own shell, which colour many such crystals, are missing. r²SCAN+U misplaces the f levels of Ce, so the transitions from or to them are unreliable.", "A weaker band lies below the main absorption, and the onset at 1 per μm may be either's.", "The remaining notes are on the crystal's structure and ground state.", "The magnetic order is undecided, since the lowest states are too close to rank with confidence."]}, "run_times": {"this_property": ["HSE06 single point with band energies (12 atoms, 63 k-points, bands at 7 k-points, spin-polarised): 2.1 min on 16 vCPUs (Intel Xeon).", "r²SCAN+U single point with independent-particle optics, 2 runs (12 atoms, 256 k-points, spin-polarised): 1.8 min (1 k-point for the optics, 33 empty bands) and 9.0 min (51 empty bands, k·p interpolation between the k-points) on 4 vCPUs (Intel Xeon).", "Together these used 78 vCPU-minutes."]}}